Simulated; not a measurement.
{"formula": "Mg2Rh3Si", "space_group": "Cmmm", "property": "relaxed structure and formation energy", "method": {"name": "r²SCAN", "program": "dft", "known_error": "On alloys and other crystals with few anions or none in our tests, it missed measured formation enthalpies by 0.05 eV per atom and volumes by 1.5% on average. Its competing phases and elements may have used any of our builds. Put on one zero, their energies agreed within 0.13 meV per atom in nine of ten, but about one magnetic run in fifty ended in another state."}, "notes": ["A learned potential took the relaxation's first steps, and DFT finished it. No distortion of lower symmetry was looked for, except any that an order of spins or orbitals brings, so the crystal may be unstable against one.", "The hull is built from a list of measured and predicted phases of these elements, in the same method. Most of those were relaxed by a learned potential and then loosely by DFT, which in a few left the potential's cell as it was.", "In our tests the cohesive energies of 22 transition metals missed by 0.4 eV per atom on average, and a compound carries its elements' errors in proportion.", "The states at the Fermi level are averaged over about 0.1 eV.", "A label such as Mg1 counts that element's sites, in the structure's order.", "The formation energy is relative to hcp Mg, fcc Rh and diamond Si.", "Our list of phases has no other structure of this formula, so none was compared."], "structure": {"cell": {"a": 4.242, "b": 12.726, "c": 6.124}, "sites": [["Mg", "2a", 0, 0, 0], ["Mg", "2d", 0, 0, 0.5], ["Mg", "4i", 0, 0.3336, 0], ["Rh", "4l", 0, 0.5, 0.2643], ["Rh", "8n", 0, 0.1733, 0.2741], ["Si", "4j", 0, 0.3409, 0.5]], "relaxed_in": "r²SCAN", "before_relaxation": {"source": "a calculated one from the Alexandria database", "space_group": "Cmmm", "cell": {"a": 4.293, "b": 12.85, "c": 6.155}, "sites": [["Mg", "2a", 0, 0, 0], ["Mg", "2d", 0, 0, 0.5], ["Mg", "4i", 0, 0.3338, 0], ["Rh", "4l", 0, 0.5, 0.2639], ["Rh", "8n", 0, 0.1734, 0.2734], ["Si", "4j", 0, 0.3409, 0.5]]}}, "values": {"formation_energy_eV_per_atom": -0.768, "energy_above_hull_meV_per_atom": 0, "cohesive_energy_eV_per_atom": 4.84, "band_gap_eV": 0.0, "states_at_fermi_level_per_eV_per_atom": 0.21, "unenhanced_sommerfeld_coefficient_mJ_per_K2_per_mol_of_atoms": 0.48, "density_g_per_cm3": 7.74, "volume_Å3_per_atom": 13.77, "magnetic_order": "none", "dimensions_of_bonding": 3, "is_polar": false, "nearest_neighbours_Å": {"Rh–Si": 2.49, "Mg–Rh": 2.57}, "neighbours": {"Mg1": "8 Rh (4 at 2.67 and 4 at 2.77 Å) and 6 Mg (4 at 3.00 and 2 at 3.06 Å)", "Mg2": "8 Rh (4 at 2.57 and 4 at 2.60 Å), 4 Si at 2.93 Å and 2 Mg at 3.06 Å", "Mg3": "8 Rh (2 at 2.64, 2 at 2.67 and 4 at 2.71 Å), 4 Mg at 3.00 Å and 2 Si at 3.06 Å", "Rh1": "2 Si at 2.49 Å, 6 Mg (2 at 2.57 and 4 at 2.67 Å) and 5 Rh (1 at 2.89 and 4 at 3.06 Å)", "Rh2": "3 Si at 2.54 Å, 5 Mg at 2.60 to 2.77 Å and 5 Rh (1 at 2.77, 2 at 2.88 and 2 at 3.06 Å)", "Si": "8 Rh (2 at 2.49 and 6 at 2.54 Å) and 4 Mg (2 at 2.93 and 2 at 3.06 Å)"}, "shortest_distances_of_other_pairs_Å": {"Si–Si": 3.14}, "lowest_mixture_of_other_formulas": [{"formula": "Mg3Rh4Si", "space_group": "R-3m", "share_of_atoms": 0.667, "formation_energy_eV_per_atom": -0.703, "structure_is_by_analogy": true}, {"formula": "MgRh2Si", "space_group": "Fm-3m", "share_of_atoms": 0.333, "formation_energy_eV_per_atom": -0.799, "structure_is_from": "the Materials Project"}], "energy_above_that_mixture_meV_per_atom": -32}, "notes_on_the_results": {"notes": ["The relaxed crystal is itself among the listed phases, one from Alexandria.", "No lower state came from starting with parallel spins."]}, "run_times": {"relaxation_and_ground_state": ["The learned potential PET-MAD, first guess at the structure, which DFT may not use (12 atoms): 12 s on 4 vCPUs (AMD EPYC).", "r²SCAN single point, 5 runs (12 atoms): from 9 s (72 k-points, spin-polarised) to 27 s (192 k-points, spin-polarised, light settings) on 4 vCPUs, summing to 79 s.", "r²SCAN relaxation (12 atoms, 216 k-points, 5 steps): 3 s on one H100 GPU.", "r²SCAN single point with band energies (12 atoms, 270 k-points, bands at 220 k-points): 21 s on 4 vCPUs (AMD EPYC 9R45).", "Together these used 7.5 vCPU-minutes and 3 s of an H100."]}}